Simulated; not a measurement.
{"formula": "BaVO3", "space_group": "C222_1", "property": "effective masses", "method": {"name": "r²SCAN+U without spin–orbit coupling or phonons, as the bare bands' conductivity masses, averaged over each edge's carriers at 300 K", "program": "The DFT code and BoltzTraP2 26.3.1"}, "notes": ["A carrier's mass is the harmonic mean over directions.", "The distance to the next band is the least at one k-point, among the states within 0.1 eV of the edge.", "A density-of-states mass is that of one band with both spins which would hold as many carriers.", "The moments are held in their order, which a real crystal may have lost at 300 K. Another order, even of nearly the same energy, can halve or double a heavy mass.", "These masses can depend strongly on the U, and with the same U two codes differed by a quarter in one of our tests. Real carriers in such a crystal may hop as small polarons, which are left out.", "Coordinates of k are in the reciprocal axes of the conventional cell.", "The remaining notes are on the crystal's structure and ground state.", "r²SCAN+U can choose the wrong magnetic order, or give one to a crystal that really has none.", "A U can give moments to a compound with one d electron that really has none, as it does the metal SrVO₃, and VO₂, whose ions really pair."], "caution": "Some of these results are doubtful; see the notes after them.", "structure": {"cell": {"a": 5.722, "b": 9.78, "c": 13.829}, "sites": [["Ba", "4b", 0, 0.0028, 0.25], ["Ba", "8c", 0.0038, 0.3347, 0.4045], ["V", "4a", 0.0101, 0, 0], ["V", "8c", 0.0035, 0.3336, 0.6541], ["O", "4b", 0, 0.5197, 0.25], ["O", "8c", 0.0151, 0.1549, 0.5782], ["O", "8c", 0.2182, 0.2565, 0.7466], ["O", "8c", 0.2325, 0.4066, 0.9163], ["O", "8c", 0.243, 0.0855, 0.0793]], "relaxed_in": "r²SCAN+U (U = 1 eV on V)", "starting_structure": "a calculated one from the Alexandria database"}, "values": {"electron_mass_mₑ": 4.1, "electron_masses_by_direction_mₑ": {"along b": 3.2, "along c": 3.3, "along a": 8.3}, "electron_density_of_states_mass_mₑ": 2.6, "effective_density_of_conduction_states_at_300_K_per_cm3": 1e+20, "conduction_bottom_at": "Γ", "distance_to_the_next_conduction_band_of_its_spin_eV": 0.0, "distance_to_the_conduction_bottom_of_the_other_spin_eV": 0.39, "hole_mass_mₑ": 3.2, "hole_masses_by_direction_mₑ": {"along b": 2.3, "along c": 3.5, "along a": 4.6}, "hole_density_of_states_mass_mₑ": 1.9, "effective_density_of_valence_states_at_300_K_per_cm3": 6.5e+19, "valence_top_at": "zone-boundary point k = (0, 1, 0)", "distance_to_the_next_valence_band_of_its_spin_eV": 0.0, "distance_to_the_valence_top_of_the_other_spin_eV": 1.49}, "ground_state": {"method": "r²SCAN+U", "program": "dft", "energy_above_hull_meV_per_atom": 42, "magnetic_order": "ferromagnetic", "kind_of_order_is_decided_in_this_method": false}, "notes_on_the_results": {"notes": ["The gap of these bands, 0.67 eV, is well under HSE06's, 2.12, but HSE06 can overstate the gaps of such compounds, so either may be the nearer.", "The remaining notes are on the crystal's structure and ground state.", "The lowest calculated mixture of competing phases rests on the fitted energy of V, with which that metal's compounds are usually off by 0.1 eV for each of its atoms, and seldom by over 0.3. Alloys and other metal-rich compounds of V are left out in r²SCAN+U, and one of them might lower the mixture.", "The magnetic order is undecided, since the lowest states are too close to rank with confidence.", "The gap depends on the order: in r²SCAN+U and on the same k-points, another state, with opposed spins and no net moment, has a gap that is 0.32 eV wider."], "on_the_method": {"known_error": "We have no test on magnets or on bands as narrow as its electrons' and holes', whose masses depend strongly on the functional and the U, and whose real carriers often hop as small polarons."}}, "run_times": {"this_property": ["r²SCAN+U single point with band energies, 5 runs (30 atoms, 147 k-points, spin-polarised): from 88 s (bands at 37 k-points) to 4.6 min (bands at 320 k-points) on 16 vCPUs, summing to 13 min.", "BoltzTraP2, band interpolation and Boltzmann transport (30 atoms, 11 bands, 357 irreducible k-points): 5 s on 4 vCPUs (Intel Xeon).", "Together these used 3.4 vCPU-hours."]}}